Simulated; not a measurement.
{"formula": "NbNiZn", "space_group": "P6_3/mmc", "property": "relaxed structure and formation energy", "method": {"name": "r²SCAN", "program": "dft", "known_error": "On alloys and other crystals with few anions or none in our tests, it missed measured formation enthalpies by 0.05 eV per atom and volumes by 1.5% on average. Its competing phases and elements may have used any of our builds. Put on one zero, their energies agreed within 0.13 meV per atom in nine of ten, but about one magnetic run in fifty ended in another state."}, "notes": ["A learned potential took the relaxation's first steps, and DFT finished it. No distortion of lower symmetry was looked for, except any that an order of spins or orbitals brings, so the crystal may be unstable against one.", "The hull is built from a list of measured and predicted phases of these elements, in the same method. Most of those were relaxed by a learned potential and then loosely by DFT, which in a few left the potential's cell as it was.", "In our tests the cohesive energies of 22 transition metals missed by 0.4 eV per atom on average, and a compound carries its elements' errors in proportion.", "The states at the Fermi level are averaged over about 0.1 eV.", "The formation energy is relative to bcc Nb, ferromagnetic fcc Ni and hcp Zn.", "Our list of phases has no other structure of this formula, so none was compared."], "structure": {"cell": {"a": 4.276, "c": 5.187}, "sites": [["Nb", "2a", 0, 0, 0], ["Ni", "2c", "1/3", "2/3", 0.25], ["Zn", "2d", "1/3", "2/3", 0.75]], "relaxed_in": "r²SCAN", "before_relaxation": {"source": "a calculated one from the Alexandria database", "space_group": "P6_3/mmc", "cell": {"a": 4.321, "c": 5.239}, "sites": [["Nb", "2a", 0, 0, 0], ["Ni", "2c", "1/3", "2/3", 0.25], ["Zn", "2d", "1/3", "2/3", 0.75]]}}, "values": {"formation_energy_eV_per_atom": -0.223, "energy_above_hull_meV_per_atom": 23, "cohesive_energy_eV_per_atom": 4.41, "band_gap_eV": 0.0, "states_at_fermi_level_per_eV_per_atom": 0.32, "unenhanced_sommerfeld_coefficient_mJ_per_K2_per_mol_of_atoms": 0.77, "density_g_per_cm3": 8.77, "volume_Å3_per_atom": 13.69, "magnetic_order": "none", "dimensions_of_bonding": 3, "is_polar": false, "nearest_neighbours_Å": {"Ni–Zn": 2.47, "Nb–Nb": 2.59}, "neighbours": {"Nb": "2 Nb at 2.59 Å, 6 Ni at 2.79 Å and 6 Zn at 2.79 Å", "Ni": "5 Zn (3 at 2.47 and 2 at 2.59 Å) and 6 Nb at 2.79 Å", "Zn": "5 Ni (3 at 2.47 and 2 at 2.59 Å) and 6 Nb at 2.79 Å"}, "shortest_distances_of_other_pairs_Å": {"Ni–Ni": 3.58, "Zn–Zn": 3.58}, "lowest_mixture_of_other_formulas": [{"formula": "NbZn2", "space_group": "P6_3/mmc", "share_of_atoms": 0.5, "formation_energy_eV_per_atom": -0.232, "structure_is_from": "the Materials Project"}, {"formula": "NbNi3", "space_group": "Pmmn", "share_of_atoms": 0.356, "formation_energy_eV_per_atom": -0.281, "structure_is_from": "the Materials Project"}, {"formula": "Nb7Ni6", "space_group": "R-3m", "share_of_atoms": 0.144, "formation_energy_eV_per_atom": -0.21, "structure_is_from": "the Materials Project"}], "energy_above_that_mixture_meV_per_atom": 23}, "notes_on_the_results": {"notes": ["No lower state came from starting with parallel or opposed spins."]}, "run_times": {"relaxation_and_ground_state": ["The learned potential PET-OMat, first guess at the structure, which DFT may not use (6 atoms): 12 s on 4 vCPUs (AMD EPYC).", "r²SCAN single point, 12 runs: from 5 s (6 atoms, 448 k-points, light settings) to 38 s (12 atoms, 256 k-points, spin-polarised, light settings) on 4 vCPUs (AMD EPYC), summing to 3.1 min.", "r²SCAN relaxation (6 atoms, 567 k-points, 5 steps): 9 s on 4 vCPUs (AMD EPYC).", "r²SCAN relaxation (6 atoms, 1,440 k-points, 5 steps): 7 s on 16 vCPUs (AMD EPYC).", "r²SCAN single point with band energies (6 atoms, 648 k-points, bands at 209 k-points): 12 s on 4 vCPUs (AMD EPYC).", "Together these used 16 vCPU-minutes."]}}